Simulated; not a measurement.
{"formula": "Ca2MgI6", "space_group": "P-31m", "property": "refractive index and optical absorption", "method": {"name": "r²SCAN+rVV10 by independent particles, moved to HSE06's gap, without excitons, local fields, phonons or spin–orbit coupling", "program": "dft", "known_error": "In our tests on 54 crystals with direct gaps over 1.2 eV, it missed the refractive index measured below the gap by 3% on average, while Abbe numbers were about a quarter too high, and absorption near the edge was often only half the measured."}, "notes": ["Local fields would lower the index and the absorption most for light polarised perpendicular to its layers. In our tests on four layered semiconductors, that index less the one within the layers was 0.2 to 0.6 too high, so a large birefringence may be half the real one, and a small one many times too small or of the wrong sign. If p, d or f levels of I form a band edge, spin–orbit coupling mixes them, which can brighten a weak or forbidden transition, though not one that parity forbids, and can shrink the spread between polarisations.", "The onsets rest on HSE06's gap, which is too narrow in such halides, and leave out excitons, which lower a real edge and so take back part of that error. In our tests on five, that gap lay from 1.5 eV under the measured edge of absorption to 0.3 above it.", "The remaining notes are on the crystal's structure and ground state.", "The gap of a halide in r²SCAN+rVV10 is typically 25 to 35% too narrow, by our tests.", "With spin–orbit coupling a gap in r²SCAN+rVV10 is usually too narrow, so it needn't be nearer the real one than the gap without."], "caution": "Some of these results are doubtful; see the notes after them.", "values": {"refractive_index_at_long_wavelengths": 1.98, "electronic_permittivity": 3.91, "refractive_index_at_589_nm": 2.04, "refractive_index_at_589_nm_by_polarisation": {"across c": 2.05, "along c": 2.01}, "birefringence_at_long_wavelengths": 0.028, "birefringence_at_589_nm": 0.033, "abbe_number": 23, "onset_of_direct_absorption_at_1_per_μm_eV": 4.64, "onset_above_band_gap_eV": 0.29, "onset_of_direct_absorption_at_10_per_μm_eV": 5.07, "direct_absorption_at_589_nm_per_μm": 0, "efficiency_of_an_ideal_solar_cell_0.5_μm_thick_by_direct_absorption_percent": 0.0}, "structure": {"cell": {"a": 7.57, "c": 6.966}, "sites": [["Ca", "2c", "1/3", "2/3", 0], ["Mg", "1a", 0, 0, 0], ["I", "6k", 0.3162, 0, 0.2487]], "relaxed_in": "r²SCAN+rVV10", "starting_structure": "a calculated one from the Alexandria database"}, "ground_state": {"method": "r²SCAN+rVV10", "program": "dft", "energy_above_hull_meV_per_atom": 10, "magnetic_order": "none"}, "notes_on_the_results": {"notes": ["Every transition is moved up by 0.45 eV, which makes the least direct gap 4.42 eV, as in HSE06. The band gap in HSE06 is 4.35 eV, and without phonons nothing is absorbed between the two.", "The transition across r²SCAN+rVV10's least direct gap, at Γ, is weak: its Kane energy 2|p|²/m is 0.49 eV, as a mean over polarisations (0.00 across c and 1.5 along c). The first transition at that point whose mean Kane energy is 1 eV or more lies 0.19 eV higher.", "Some polarisation reaches 1 per μm at 4.63 eV, and at 4.86 eV all of them do, a spread of 0.23 eV. By axis, it is first reached at 4.63 eV across c and 4.86 eV along c.", "Up to 11 eV, the mean ε₂, smoothed by 0.1 eV, has a peak of 8.2 at 7.8 eV.", "Spin–orbit coupling, which is left out, narrows the least direct gap by 0.32 eV, and may move the onsets by as much."]}, "run_times": {"this_property": ["HSE06 single point with band energies (9 atoms, 3×3×3 k-mesh, bands at 6 k-points): 37 s on 16 vCPUs (Intel Xeon).", "r²SCAN+rVV10 single point with independent-particle optics (9 atoms, 4×4×4 k-mesh, 135 bands, k·p interpolation between the k-points): 76 s on 4 vCPUs (Intel Xeon).", "r²SCAN+rVV10 single point with independent-particle optics (9 atoms, 4×4×4 k-mesh, 1 k-point for the optics, 37 empty bands): 32 s on 4 vCPUs (Intel Xeon).", "Together these used 17 vCPU-minutes."]}}